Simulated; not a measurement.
{"formula": "Cu2NiMn3O8", "space_group": "R-3m", "property": "magnetic ground state among collinear orders", "method": {"name": "r²SCAN+U (U = 2.4 eV on Ni and 1.7 eV on Mn)", "program": "dft", "known_error": "On oxides and halides with a U in our tests, it told rightly whether a magnet has a net moment or is an antiferromagnet in 158 of 184, missed measured ordered moments by 0.3 μB on average, and gave an order to 10 of 11 that really have none. Its competing phases and elements may have used one too. Put on one zero, their energies agreed within 0.13 meV per atom in nine of ten, but about one magnetic run in fifty ended in another state."}, "notes": ["The moments are spins alone, and a site's is that within a sphere whose radius is about 0.4 of its atom's shortest bond.", "A label such as O1 counts that element's sites, in the structure's order.", "The polarisation is averaged over about 0.1 eV.", "r²SCAN binds monovalent Cu in oxides too weakly against divalent Cu and the metal, by about 0.1 eV for each Cu atom in our test against measurement. So it makes Cu₂O unstable against CuO and Cu, though the real one is stable."], "caution": "Some of these results are doubtful; see the notes after them.", "values": {"magnetic_order": "ferrimagnetic", "kind_of_order_is_decided_in_this_method": true, "net_moment_μB_per_formula_unit": 7.0, "magnetisation_T": 0.57, "site_moments_μB": {"Cu": -0.37, "Ni": -1.66, "Mn": 3.0, "O1": -0.11, "O2": -0.11}, "spin_polarisation_at_fermi_level_percent": 100, "whole_band_gap_of_the_insulating_spin_eV": 1.92, "list_of_orders": [{"order": "the ground state's order (spins opposed in none of the Mn–Mn pairs at 2.93 Å and all of the Mn–Ni pairs at 2.94 Å)", "energy_meV_per_magnetic_atom": -23}, {"order": "parallel spins on Ni and Mn with Cu opposed", "energy_meV_per_magnetic_atom": 0}, {"order": "spins opposed in none of the Mn–Mn pairs at 2.93 Å and half of the Mn–Ni pairs at 2.94 Å (0.1 μB on Cu)", "energy_meV_per_magnetic_atom": 10.1}]}, "measured": ["Measured on CuNi0.5Mn1.5O4 (alloy, spinel): saturation moment per atom 0.45 μB (4.2 K)."], "structure": {"cell": {"a": 5.85, "c": 14.414}, "sites": [["Cu", "6c", 0, 0, 0.3765], ["Ni", "3a", 0, 0, 0], ["Mn", "9d", 0.5, 0, 0.5], ["O", "6c", 0, 0, 0.24], ["O", "18h", 0.1517, 0.8483, 0.0938]], "relaxed_in": "r²SCAN+U (U = 2.4 eV on Ni and 1.7 eV on Mn)", "starting_structure": "a calculated one from the Materials Project"}, "ground_state": {"method": "r²SCAN+U", "program": "dft", "energy_above_hull_meV_per_atom": 12}, "notes_on_the_results": {"notes": ["By their coarse meshes of k-points, the list's energies can be several meV off.", "Spins are opposed in all of the Mn–Ni pairs at 2.94 Å.", "This is the lowest state found from 14 collinear starts. The list's distances and energies, per Ni or Mn atom, are from rougher runs with fewer k-points, on the structure relaxed from parallel spins. With the two compared states relaxed and with the full k-points, this state lies 24 meV per Ni or Mn atom below the state whose large Ni and Mn spins are parallel. The list leaves out further states, from +31 up.", "The electrons with a U may settle in several states, and this is the lowest that a search found in this cell.", "It is a half-metal, with its gap in the minority spin.", "The crystal comes out as a metal with its U, which suits insulators: a U favours moments, and an order of charges or orbitals that would open a gap can be missed."]}}